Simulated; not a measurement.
{"material": "AlN with Ca on 12.5% of the cation sites and Ge on 12.5% of the cation sites, stress-free", "series": ["AlN with 6 Ca on cation sites and 6 X on cation sites, in a cell of 48 formula units, stress-free: the element X changes", "AlN with 6 X on cation sites and 6 Ge on cation sites, in a cell of 48 formula units, stress-free: the element X changes", "AlN with n Ca on cation sites and n Ge on cation sites, in a cell of 48 formula units, stress-free: the number n changes"], "method": "Plane-wave PAW DFT in our DFT code, with static nuclei, in a neutral periodic cell of 48 formula units, Al36Ca6Ge6N48. Structures were searched with the learned potential PET-MAD, which also proposed the steps, and relaxed on r²SCAN+rVV10's forces at the k-point (¼, ¼, ¼). Values in r²SCAN, PBEsol and LDA are each relaxed again in that functional, on its own lattice, and HSE06's are single points on the r²SCAN+rVV10 structures. Energies, gaps and charges are taken on four k-points that include Γ, after a search for lower electronic states, which also tries spin in the main method, and in the others if the gap is narrow. A gap is between the last filled and the first empty level there, a defect's included. The smooth cutoff is centred at 570 eV, or 510 eV in HSE06. The cell's size and c/a are free, and it keeps its hexagonal or cubic shape. The cations are in one fixed quasi-random arrangement. Coordinations are Hoppe's effective ones, with their weighted bond lengths. The layered structure is the wurtzite's own cell, relaxed with each column's mean buckling held at zero, so it needn't be a minimum. Rock salt and zinc blende have a quasi-random arrangement of their own. Two cells' levels are lined up by the mean electrostatic potential at their N atoms. There is no vibrational, surface or interface energy.", "known_errors": ["The checks against measurements give mean differences, for r²SCAN+rVV10 unless another method is named. Our marks were set beforehand. A value's is in brackets, and changes between compositions or stresses have to be within 50% of their size, with 80% going the right way.", "The lattice constant a, against AlScN and GaScN films: 0.8% off on 13 values (mark 1%); the changes are 31% off; 9 of 9 go the right way. This met our marks.", "The ratio c/a, against AlScN, AlBN, GaScN and ZnMgO films: 0.9% off on 20 values (mark 1.5%); the changes are 33% off; 12 of 12 go the right way. This met our marks.", "The HSE06 gap, against AlScN, AlBN, AlYN and ZnMgO films: 12% off on 13 values (mark 10%); the changes are 39% off; 7 of 8 go the right way. This missed our marks.", "The dopant's share past which rock salt is lower than wurtzite, against where it first appears in films: 33% off on 4 values (mark 25%). This missed our marks. It's 49% against 35 to 40% in AlScN, 37% against 58% in ZnMgO, and 19% against 30% in AlCrN.", "Other dopants weren't checked, nor the effects of vacancies or strain.", "VASP's r²SCAN+rVV10 differs by 1% on 7 energies (of 339 meV per formula unit on average).", "In undoped crystals, on 33 energies (of 350 meV per formula unit on average), the differences from the RPA are 3% for r²SCAN+rVV10, 5% for r²SCAN, 9% for PBEsol, 6% for LDA and 4% for HSE06.", "A doped cell's stress-free phases are searched twice, the second time harder. So a lower form may remain.", "Another quasi-random arrangement of the dopants changed 36 energies between phases by 5% on average, and 27 meV per formula unit at most."], "energy_over_the_wurtzite_phase_meV_per_formula_unit": {"layered hexagonal (held flat)": {"r²SCAN+rVV10": 270.3, "r²SCAN": 281.3, "PBEsol": 226.6, "LDA": 223.5, "HSE06": 271.7, "methods_agree_on_the_sign": "yes"}, "rock salt": {"r²SCAN+rVV10": 403.0, "r²SCAN": 447.5, "PBEsol": 304.9, "LDA": 291.7, "HSE06": 415.1, "methods_agree_on_the_sign": "yes"}, "zinc blende": {"r²SCAN+rVV10": 31.4, "r²SCAN": 31.8, "PBEsol": 29.1, "LDA": 29.4, "HSE06": 34.7, "methods_agree_on_the_sign": "yes"}}, "lowest_of_these": {"r²SCAN+rVV10": "wurtzite", "r²SCAN": "wurtzite", "PBEsol": "wurtzite", "LDA": "wurtzite", "HSE06": "wurtzite"}, "changes": {"from": "AlN, stress-free", "the layered hexagonal (held flat) phase's energy over the wurtzite phase's, in meV per formula unit": {"r²SCAN+rVV10": 52.9, "r²SCAN": 53.9, "PBEsol": 41.9, "LDA": 42.3, "HSE06": 55.8, "methods_agree_on_the_sign": "yes"}, "the rock salt phase's energy over the wurtzite phase's, in meV per formula unit": {"r²SCAN+rVV10": 102.1, "r²SCAN": 105.3, "PBEsol": 96.2, "LDA": 97.7, "HSE06": 124.7, "methods_agree_on_the_sign": "yes"}, "the zinc blende phase's energy over the wurtzite phase's, in meV per formula unit": {"r²SCAN+rVV10": -16.5, "r²SCAN": -16.5, "PBEsol": -15.4, "LDA": -15.7, "HSE06": -17.6, "methods_agree_on_the_sign": "yes"}, "the wurtzite phase's gap, in eV": {"r²SCAN+rVV10": -2.68, "r²SCAN": -2.7, "PBEsol": -2.38, "LDA": -2.51, "HSE06": -2.57, "methods_agree_on_the_sign": "yes"}, "the wurtzite phase's last filled and first empty levels, in eV": {"HSE06": [1.36, -1.2]}}, "phases": {"wurtzite": {"search": "PET-MAD relaxed 51 starts, of which 51 kept this phase, and r²SCAN+rVV10 refined 2.", "r²SCAN+rVV10": {"a_A": 3.189, "c_A": 5.091, "c_over_a": 1.596, "mean_u": 0.3826, "least_and_most_buckling_of_a_column_A": [0.21, 0.73], "volume_per_cation_site_A3": 22.42, "by_element": {"Al": {"coordination": 3.9, "bond_A": 1.896, "bader_charge_e": 2.49}, "Ge": {"coordination": 3.9, "bond_A": 1.884, "bader_charge_e": 2.04}, "Ca": {"coordination": 4.0, "bond_A": 2.242, "bader_charge_e": 1.42}, "N": {"coordination": 3.6, "bond_A": 1.901, "bader_charge_e": -2.3}}}, "r²SCAN": {"a_A": 3.194, "c_A": 5.099}, "PBEsol": {"a_A": 3.197, "c_A": 5.097}, "LDA": {"a_A": 3.17, "c_A": 5.054}, "gap_eV": {"r²SCAN+rVV10": 2.21, "r²SCAN": 2.2, "PBEsol": 1.73, "LDA": 1.91, "HSE06": 3.06}}, "layered hexagonal (held flat)": {"r²SCAN+rVV10": {"a_A": 3.375, "c_A": 4.284, "c_over_a": 1.269, "mean_u": 0.5, "least_and_most_buckling_of_a_column_A": [0.0, 0.0], "volume_per_cation_site_A3": 21.14, "by_element": {"Al": {"coordination": 4.3, "bond_A": 1.952, "bader_charge_e": 2.51}, "Ge": {"coordination": 4.5, "bond_A": 1.942, "bader_charge_e": 2.09}, "Ca": {"coordination": 4.8, "bond_A": 2.233, "bader_charge_e": 1.4}, "N": {"coordination": 4.2, "bond_A": 1.964, "bader_charge_e": -2.32}}}, "r²SCAN": {"a_A": 3.379, "c_A": 4.294}, "PBEsol": {"a_A": 3.387, "c_A": 4.282}, "LDA": {"a_A": 3.36, "c_A": 4.24}, "gap_eV": {"r²SCAN+rVV10": 2.07, "r²SCAN": 2.08, "PBEsol": 1.49, "LDA": 1.55, "HSE06": 2.97}, "last_filled_and_first_empty_levels'_shifts_from_the_wurtzite_phase_eV": {"HSE06": [0.41, 0.31]}}, "rock salt": {"search": "PET-MAD relaxed 51 starts, of which 51 kept this phase, and r²SCAN+rVV10 refined 2.", "r²SCAN+rVV10": {"a_A": 4.17, "volume_per_cation_site_A3": 18.13, "by_element": {"Al": {"coordination": 5.7, "bond_A": 2.047, "bader_charge_e": 2.52}, "Ge": {"coordination": 5.7, "bond_A": 2.034, "bader_charge_e": 2.09}, "Ca": {"coordination": 5.9, "bond_A": 2.241, "bader_charge_e": 1.39}, "N": {"coordination": 5.5, "bond_A": 2.058, "bader_charge_e": -2.33}}}, "r²SCAN": {"a_A": 4.177}, "PBEsol": {"a_A": 4.177}, "LDA": {"a_A": 4.141}, "gap_eV": {"r²SCAN+rVV10": 1.83, "r²SCAN": 1.83, "PBEsol": 1.31, "LDA": 1.36, "HSE06": 2.76}, "last_filled_and_first_empty_levels'_shifts_from_the_wurtzite_phase_eV": {"HSE06": [0.39, 0.08]}}, "zinc blende": {"search": "PET-MAD relaxed 51 starts, of which 51 kept this phase, and r²SCAN+rVV10 refined 2.", "r²SCAN+rVV10": {"a_A": 4.476, "volume_per_cation_site_A3": 22.42, "by_element": {"Al": {"coordination": 3.9, "bond_A": 1.9, "bader_charge_e": 2.49}, "Ge": {"coordination": 3.9, "bond_A": 1.881, "bader_charge_e": 2.01}, "Ca": {"coordination": 4.0, "bond_A": 2.236, "bader_charge_e": 1.42}, "N": {"coordination": 3.6, "bond_A": 1.905, "bader_charge_e": -2.29}}}, "r²SCAN": {"a_A": 4.483}, "PBEsol": {"a_A": 4.485}, "LDA": {"a_A": 4.448}, "gap_eV": {"r²SCAN+rVV10": 2.55, "r²SCAN": 2.56, "PBEsol": 2.01, "LDA": 2.1, "HSE06": 3.34}, "last_filled_and_first_empty_levels'_shifts_from_the_wurtzite_phase_eV": {"HSE06": [-0.23, 0.05]}}}, "r²SCAN+rVV10_structure_of_the_wurtzite_phase": {"cell_A": [[9.568, 0.0, 0.0], [0.0, 11.048, 0.0], [0.0, 0.0, 10.181]], "fractional_positions": {"Al": "0.9973 0.9938 0.9981; 0.1642 0.2558 0.0024; 0.0005 0.1645 0.2488; 0.1607 0.4134 0.2529; 0.9970 0.9989 0.5008; 0.1581 0.2570 0.4983; 0.9949 0.1687 0.7469; 0.1554 0.4173 0.7453; 0.9998 0.4976 0.9969; 0.9947 0.6645 0.2548; 0.1619 0.9207 0.2548; 0.9962 0.5027 0.5064; 0.1485 0.7511 0.5002; 0.9934 0.6667 0.7474; 0.1559 0.9087 0.7485; 0.3296 0.1710 0.2538; 0.5000 0.4184 0.2474; 0.5032 0.2536 0.4923; 0.3245 0.4976 0.0126; 0.5057 0.7363 0.0010; 0.5072 0.9219 0.2592; 0.5152 0.7497 0.4985; 0.5111 0.9027 0.7474; 0.8356 0.2560 0.9935; 0.6691 0.1635 0.2555; 0.6718 0.9986 0.5034; 0.8338 0.2450 0.5028; 0.6683 0.1708 0.7401; 0.8368 0.4167 0.7473; 0.6763 0.5001 0.0034; 0.8336 0.7493 0.9940; 0.8327 0.9215 0.2570; 0.6715 0.5008 0.5030; 0.8359 0.7530 0.5049; 0.6795 0.6666 0.7470; 0.8403 0.9152 0.7482", "Ge": "0.1610 0.7442 0.0024; 0.5017 0.2632 0.0103; 0.3315 0.6644 0.2521; 0.3269 0.4963 0.4993; 0.8383 0.4129 0.2541; 0.6741 0.6671 0.2543", "Ca": "0.3383 0.9950 0.9881; 0.3333 0.9992 0.4938; 0.3286 0.1628 0.7385; 0.5033 0.4151 0.7574; 0.3338 0.6849 0.7498; 0.6691 0.0050 0.9851", "N": "0.9974 0.0003 0.1875; 0.1602 0.2531 0.1910; 0.9974 0.1659 0.4354; 0.1574 0.4245 0.4356; 0.0007 0.0056 0.6888; 0.1349 0.2636 0.6791; 0.0000 0.1649 0.9408; 0.1637 0.4202 0.9415; 0.9962 0.4990 0.1900; 0.1637 0.7462 0.1941; 0.9912 0.6607 0.4373; 0.1370 0.9028 0.4309; 0.9954 0.5035 0.6920; 0.1332 0.7557 0.6782; 0.0000 0.6598 0.9443; 0.1443 0.8960 0.9392; 0.3342 0.9996 0.2232; 0.5060 0.2521 0.1988; 0.3283 0.2009 0.4340; 0.5018 0.4277 0.4360; 0.3330 0.9612 0.7167; 0.5209 0.2403 0.6652; 0.3384 0.1990 0.9595; 0.5005 0.4307 0.9865; 0.3259 0.4996 0.2029; 0.5037 0.7410 0.1951; 0.3312 0.6671 0.4393; 0.5288 0.9024 0.4361; 0.3088 0.4933 0.6732; 0.5357 0.7487 0.6734; 0.3269 0.6605 0.9756; 0.5106 0.8787 0.9263; 0.6702 0.0020 0.2073; 0.8333 0.2538 0.1875; 0.6714 0.1672 0.4379; 0.8351 0.4129 0.4380; 0.6749 0.0014 0.6965; 0.8338 0.2521 0.6893; 0.6617 0.2049 0.9289; 0.8378 0.4193 0.9405; 0.6769 0.5014 0.1965; 0.8321 0.7501 0.1897; 0.6759 0.6620 0.4345; 0.8348 0.9156 0.4444; 0.6938 0.5102 0.6809; 0.8365 0.7518 0.6903; 0.6738 0.6573 0.9423; 0.8546 0.9021 0.9307"}}, "run_times": ["one phase's search with PET-MAD, and its r²SCAN+rVV10 relaxations in our DFT code, 6 runs (96 atoms): 103 to 210 s each on 8 vCPUs (AMD EPYC, Intel Xeon).", "one route's r²SCAN+rVV10 relaxations and elastic bands in our DFT code, with starts and steps from PET-MAD (96 atoms): 2,179 s on 8 vCPUs (Intel Xeon).", "r²SCAN+rVV10 single points in our DFT code, with a search for lower electronic states and Bader charges (96 atoms): 435 s on 8 vCPUs (AMD EPYC).", "the phases, bands and saddle relaxed again in r²SCAN, in our DFT code, with steps from PET-MAD (96 atoms): 428 s on 8 vCPUs (AMD EPYC).", "r²SCAN single points in our DFT code, with a search for lower electronic states (96 atoms): 190 s on 8 vCPUs (Intel Xeon).", "the phases, bands and saddle relaxed again in PBEsol, in our DFT code, with steps from PET-MAD (96 atoms): 442 s on 8 vCPUs (AMD EPYC).", "PBEsol single points in our DFT code, with a search for lower electronic states (96 atoms): 142 s on 8 vCPUs (Intel Xeon).", "the phases, bands and saddle relaxed again in LDA, in our DFT code, with steps from PET-MAD (96 atoms): 417 s on 8 vCPUs (AMD EPYC).", "LDA single points in our DFT code, with a search for lower electronic states (96 atoms): 114 s on 8 vCPUs (Intel Xeon).", "HSE06 single points in our DFT code, with a search for lower electronic states (96 atoms): 34 s on one H100."]}